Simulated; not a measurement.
{"property": "hyperfine couplings of a paramagnetic defect, as ESR and ENDOR would see them", "host": "β-Si₃N₄", "formula": "Si3N4", "defect": "Cd on a site of Si", "symbol": "Cd_Si", "charge": 0, "spin_S": "1", "method": "Every coupling is calculated by DFT, and not measured, in the plane-wave PAW program VASP 6.6.1 (a patched build), with the tensors as in Szász, Hornos, Marsman and Gali (Phys. Rev. B 88, 075202). Each is under its method's name: the screened hybrid HSE06; DD-PBE0, an unscreened hybrid with a share of 1/ε∞ = 0.248 of exact exchange (with ε∞ from r²SCAN in our DFT code); the meta-GGA r²SCAN; or the GGA PBEsol. With less exact exchange a trapped carrier tends to spread further. The cell has 168 sites, on r²SCAN's lattice from our DFT code, with the Γ point alone, a cutoff of 400 eV and the PAW files Cd_GW, N and Si_GW. The starting structure and the spin came from an earlier search over sites, shapes and spins, in r²SCAN and HSE06 in our DFT code. HSE06 relaxed it at that spin, aiming at forces under 0.05 eV/Å. Each method was then made self-consistent at that one structure and spin, from HSE06's orbitals. The contact term includes VASP's perturbative term for the core's polarisation at N, which VASP finds with a GGA's potential in every method. It leaves out the frozen core's polarisation at Cd and Si. No zero-field splitting is given, since this method can't give one for spins on heavier atoms or on separate anions. The calculation is scalar-relativistic, with no spin–orbit coupling, and so has no g shift and no orbital term. It has no vibrations either. Nuclear spins, moments and abundances are from EasySpin's table, after Stone (IAEA INDC(NDS)-0658 and 0650).", "lab_check": "For nuclei other than transition-metal guests' own, the method passed its check against 73 measured couplings of 45 centres: HSE06's median error in a coupling's size was 7%, with 65 within 30%. DD-PBE0's was 7%, r²SCAN's 10% and PBEsol's 19%. HSE06's median error in 16 measured quadrupole couplings' sizes was 8%, and 58 of 71 centres had the point group of their source's model. Signs weren't checked, and many of the measured values were read from abstracts or from others' tables. Another 8 measured centres have no finished calculation.", "known_error": "In tests in HSE06 on a few centres, the largest coupling of the atom with the most spin changed by up to 7% in a cell twice as large (5 centres, in SiC, AlN, Si₃N₄ and HfO₂), by up to 3% with a higher cutoff and finer grids (9 centres), and by under 1% when relaxed further (10). In the first two of those tests, weaker couplings changed by up to 11% and 6%. All of those were at the Γ point. For five more centres in smaller cells of InGaZnO₄, In₂O₃ and ZnO, three of them at a mean-value point, the higher cutoff and finer grids changed none by over 4%. In narrower gaps the spin reaches further, and the errors are larger: for Se⁺ in Si, in PBEsol, 512 sites on a mesh changed the nearest Si's coupling by about 20%, and a weaker one by over a factor of two. Each PAW file was tested on a few small radicals or free ions, against all-electron X2C in PySCF in the same functional, with the coupling's operator by our own code. Each isotope below has VASP's error in a for the worst test with s-like spin, and for the worst with pure p or d spin, whose a comes from polarisation alone, where there was such a test. Those errors are percentages of the all-electron HSE06 value, and a positive one lies on the side away from zero. With p or d spin, much of r²SCAN's and PBEsol's difference from HSE06 in a is this error in the core's treatment, so b and the atoms' spins compare the functionals more fairly. The field gradients weren't tested in that way. Quadrupole couplings of B, Zn, Ga, Ge and In may be somewhat off. Searching 47 defects again, with three times the random moves, found a state that was over 0.1 eV lower at 5 of their 154 stable charges (3%), all in oxides.", "definitions": "Couplings are for H = S·A·I, with the state's whole spin S, and include the sign of the isotope's magnetic moment. The isotropic part a is the contact term. The axial part b is half of the dipolar principal value of largest size, so an axial tensor has a + 2b along its axis and a − b across it. At g = 2, 28.0 MHz splits a line by 1 mT. Vzz is the electric field gradient's principal value of largest size, and η is |Vxx − Vyy|/|Vzz|. In the methods other than HSE06, b and Vzz are from the principal values whose axes lie nearest to HSE06's. An atom's spin is the net spin, in electrons, of all the space that is nearer to it than to any other atom, so a vacancy's is shared among its neighbours. The parts by angular momentum are those within its PAW sphere, which misses much of a diffuse orbital and can take in some of a neighbour's. Places are in Å from the defect's middle. They and the axes are in the Cartesian frame of the primitive cell below. A small v is a vacancy.", "notes": ["Another state, with S = 0, was relaxed too, and in HSE06 lies 0.12 eV above this one.", "The a of Cd is rough here, as it leaves out the core's polarisation. VASP's term for that is 13% of it in PBEsol."], "structure_in_HSE06": {"in_words": "One Cd lies on a 4-fold site of Si, with 4 N at 2.03 to 2.13 Å.", "atoms_as_element_x_y_z_spin": ["Cd 0.00 0.00 0.00 0.03", "N -0.11 1.01 1.75 0.05", "N -0.11 1.01 -1.75 0.05", "N 1.60 -1.36 0.00 0.74", "N -1.62 -1.38 0.00 0.67"]}, "spin_on_all_atoms_by_element": {"HSE06": {"Cd": 0.03, "N": 1.96, "Si": 0.01}, "DD-PBE0": {"Cd": 0.03, "N": 1.96, "Si": 0.01}, "r²SCAN": {"Cd": 0.04, "N": 1.97, "Si": -0.01}, "PBEsol": {"Cd": 0.04, "N": 1.93, "Si": 0.03}}, "isotopes": {"¹¹¹Cd": {"I": "1/2", "γ/2π_MHz/T": -9.069, "natural_abundance_percent": 12.8, "tests_on_radicals": {"with s-like spin": {"all_electron_a_in_HSE06_MHz": -3658, "VASP's_error_percent": {"HSE06": -2, "r²SCAN": -4, "PBEsol": 2}}, "VASP's_error_in_b_in_HSE06_percent": 3}}, "¹⁴N": {"I": "1", "γ/2π_MHz/T": 3.078, "Q_barn": 0.02044, "natural_abundance_percent": 99.632, "tests_on_radicals": {"with s-like spin": {"all_electron_a_in_HSE06_MHz": 127, "VASP's_error_percent": {"HSE06": 2, "r²SCAN": 13, "PBEsol": 5}}, "with pure p spin": {"all_electron_a_in_HSE06_MHz": 26.2, "VASP's_error_percent": {"HSE06": 6, "r²SCAN": 67, "PBEsol": 22}}, "VASP's_error_in_b_in_HSE06_percent": 3}}, "²⁹Si": {"I": "1/2", "γ/2π_MHz/T": -8.465, "natural_abundance_percent": 4.6832, "tests_on_radicals": {"with s-like spin": {"all_electron_a_in_HSE06_MHz": -416, "VASP's_error_percent": {"HSE06": 1, "r²SCAN": -5, "PBEsol": 2}}, "with pure p spin": {"all_electron_a_in_HSE06_MHz": -145, "VASP's_error_percent": {"HSE06": 3, "r²SCAN": -15, "PBEsol": 8}}, "VASP's_error_in_b_in_HSE06_percent": -1}}}, "about_the_shells": "No symmetry was imposed on the runs. The approximate point group has those of the crystal's operations that keep the nearby atoms within 0.07 Å (0.2 Å in a flexible network, if its bonds match), and the main spins and their couplings within 15%, in HSE06 or on a mesh if one was run. Spins and tensors are averaged over it, since the supercell and its k-point often have less symmetry than the defect. Where they split like nuclei by more than that, the group found is too low. A shell is the nuclei of one element that lie about as far from the defect's middle and whose principal values match within about 5% of the largest, by symmetry or by chance. Its values are their mean, and its place, neighbours and axis are those of one of them. Only the defect's own atoms, those with the most spin and the most strongly coupled are given, and none that lies nearly as close to the defect's image in the next cell. The values are for one frozen structure, whose spin can be gathered on fewer atoms than ESR finds. A real centre that hops or tunnels between like distortions shows their average, and one on another of the host's sites may differ.", "approximate_point_group": "Cs", "shells": [{"nucleus": "¹¹¹Cd", "count": 1, "role": "the defect's own", "place_Å": "0.00 0.00 0.00", "from_the_nearest_atom_with_the_most_spin_Å": 2.1, "neighbours": "4 N at 2.03 to 2.13 Å", "spin_on_each_atom": {"HSE06": 0.033, "DD-PBE0": 0.034, "r²SCAN": 0.041, "PBEsol": 0.042}, "spin_in_its_sphere_in_HSE06": {"s": -0.01, "p": -0.003, "d": 0.045, "f": 0.005}, "isotropic_a_MHz": {"HSE06": 129, "DD-PBE0": 128, "r²SCAN": 115, "PBEsol": 78.1}, "axial_b_MHz": {"HSE06": -7.08, "DD-PBE0": -7.15, "r²SCAN": -6.4, "PBEsol": -4.31}, "principal_values_in_HSE06_MHz": [140, 132, 115], "axis_of_b_in_HSE06": "0.87 0.49 0.00"}, {"nucleus": "¹⁴N", "count": 1, "role": "the one with the most spin in HSE06", "place_Å": "1.60 -1.36 0.00", "neighbours": "2 Si at 1.73 Å and 1 Cd at 2.10 Å", "spin_on_each_atom": {"HSE06": 0.74, "DD-PBE0": 0.743, "r²SCAN": 0.685, "PBEsol": 0.557}, "spin_in_its_sphere_in_HSE06": {"s": 0.019, "p": 0.492}, "isotropic_a_MHz": {"HSE06": 13.0, "DD-PBE0": 12.8, "r²SCAN": 22.6, "PBEsol": 7.55}, "core's_part_of_a_in_HSE06_MHz": -18.0, "axial_b_MHz": {"HSE06": 18.0, "DD-PBE0": 18.1, "r²SCAN": 17.0, "PBEsol": 13.5}, "principal_values_in_HSE06_MHz": [49.0, -5.28, -4.76], "axis_of_b_in_HSE06": "0.00 0.00 1.00", "quadrupole_coupling_eQVzz/h_MHz": {"HSE06": 4.62, "DD-PBE0": 4.65, "r²SCAN": 4.17, "PBEsol": 3.08}, "η_in_HSE06": 0.56}, {"nucleus": "¹⁴N", "count": 1, "place_Å": "-1.62 -1.38 0.00", "from_the_nearest_atom_with_the_most_spin_Å": 3.22, "neighbours": "2 Si at 1.71 Å and 1 Cd at 2.13 Å", "spin_on_each_atom": {"HSE06": 0.669, "DD-PBE0": 0.674, "r²SCAN": 0.537, "PBEsol": 0.399}, "spin_in_its_sphere_in_HSE06": {"s": 0.016, "p": 0.446}, "isotropic_a_MHz": {"HSE06": 11.1, "DD-PBE0": 10.9, "r²SCAN": 16.5, "PBEsol": 4.87}, "core's_part_of_a_in_HSE06_MHz": -16.3, "axial_b_MHz": {"HSE06": 16.4, "DD-PBE0": 16.5, "r²SCAN": 13.5, "PBEsol": 9.65}, "principal_values_in_HSE06_MHz": [43.9, -5.47, -5.03], "axis_of_b_in_HSE06": "-0.21 0.98 0.00", "quadrupole_coupling_eQVzz/h_MHz": {"HSE06": 4.31, "DD-PBE0": 4.35, "r²SCAN": 3.28, "PBEsol": 2.06}, "η_in_HSE06": 0.59}, {"nucleus": "²⁹Si", "count": 1, "place_Å": "3.07 -0.46 0.00", "from_the_nearest_atom_with_the_most_spin_Å": 1.73, "neighbours": "4 N at 1.72 to 1.73 Å", "spin_on_each_atom": {"HSE06": 0.0, "DD-PBE0": 0.0, "r²SCAN": -0.003, "PBEsol": 0.002}, "spin_in_its_sphere_in_HSE06": {"s": -0.003, "p": -0.008, "d": 0.006}, "isotropic_a_MHz": {"HSE06": 14.3, "DD-PBE0": 14.3, "r²SCAN": 13.8, "PBEsol": 10.1}, "axial_b_MHz": {"HSE06": -0.16, "DD-PBE0": -0.16, "r²SCAN": -0.11, "PBEsol": -0.15}, "principal_values_in_HSE06_MHz": [14.5, 14.4, 14.0], "axis_of_b_in_HSE06": "0.98 0.17 0.00"}, {"nucleus": "²⁹Si", "count": 3, "place_Å": "1.19 -3.04 0.00", "from_the_nearest_atom_with_the_most_spin_Å": 1.73, "neighbours": "4 N at 1.71 to 1.73 Å", "spin_on_each_atom": {"HSE06": 0.0, "DD-PBE0": 0.001, "r²SCAN": -0.002, "PBEsol": 0.003}, "spin_in_its_sphere_in_HSE06": {"s": -0.003, "p": -0.008, "d": 0.006}, "isotropic_a_MHz": {"HSE06": 13.7, "DD-PBE0": 13.7, "r²SCAN": 12.3, "PBEsol": 8.39}, "axial_b_MHz": {"HSE06": 0.19, "DD-PBE0": 0.19, "r²SCAN": 0.18, "PBEsol": 0.14}, "principal_values_in_HSE06_MHz": [14.0, 13.6, 13.4], "axis_of_b_in_HSE06": "-0.49 0.87 0.00"}, {"nucleus": "¹⁴N", "count": 2, "place_Å": "1.33 -1.15 -2.84", "from_the_nearest_atom_with_the_most_spin_Å": 2.86, "neighbours": "3 Si at 1.74 to 1.77 Å", "spin_on_each_atom": {"HSE06": 0.063, "DD-PBE0": 0.063, "r²SCAN": 0.072, "PBEsol": 0.082}, "spin_in_its_sphere_in_HSE06": {"s": 0.002, "p": 0.047}, "isotropic_a_MHz": {"HSE06": 2.15, "DD-PBE0": 2.12, "r²SCAN": 2.84, "PBEsol": 1.5}, "core's_part_of_a_in_HSE06_MHz": -1.79, "axial_b_MHz": {"HSE06": 1.88, "DD-PBE0": 1.86, "r²SCAN": 2.09, "PBEsol": 2.18}, "principal_values_in_HSE06_MHz": [5.92, 0.29, 0.25], "axis_of_b_in_HSE06": "0.00 -0.01 1.00", "quadrupole_coupling_eQVzz/h_MHz": {"HSE06": -1.69, "DD-PBE0": -1.7, "r²SCAN": -1.61, "PBEsol": -1.45}, "η_in_HSE06": 0.03}, {"nucleus": "¹⁴N", "count": 2, "place_Å": "-2.48 -3.40 -1.50", "from_the_nearest_atom_with_the_most_spin_Å": 4.8, "neighbours": "3 Si at 1.72 to 1.73 Å", "spin_on_each_atom": {"HSE06": 0.056, "DD-PBE0": 0.056, "r²SCAN": 0.06, "PBEsol": 0.057}, "spin_in_its_sphere_in_HSE06": {"s": 0.002, "p": 0.041}, "isotropic_a_MHz": {"HSE06": 1.72, "DD-PBE0": 1.74, "r²SCAN": 2.07, "PBEsol": 0.9}, "core's_part_of_a_in_HSE06_MHz": -1.55, "axial_b_MHz": {"HSE06": 1.65, "DD-PBE0": 1.64, "r²SCAN": 1.72, "PBEsol": 1.49}, "principal_values_in_HSE06_MHz": [5.01, 0.09, 0.05], "axis_of_b_in_HSE06": "0.24 0.50 0.83", "quadrupole_coupling_eQVzz/h_MHz": {"HSE06": -2.08, "DD-PBE0": -2.09, "r²SCAN": -1.98, "PBEsol": -1.83}, "η_in_HSE06": 0.1}, {"nucleus": "¹⁴N", "count": 2, "place_Å": "-0.11 1.01 1.75", "from_the_nearest_atom_with_the_most_spin_Å": 3.41, "neighbours": "2 Si at 1.64 to 1.66 Å and 1 Cd at 2.03 Å", "spin_on_each_atom": {"HSE06": 0.049, "DD-PBE0": 0.049, "r²SCAN": 0.07, "PBEsol": 0.076}, "spin_in_its_sphere_in_HSE06": {"s": 0.002, "p": 0.036}, "isotropic_a_MHz": {"HSE06": 1.4, "DD-PBE0": 1.41, "r²SCAN": 2.27, "PBEsol": 1.14}, "core's_part_of_a_in_HSE06_MHz": -1.33, "axial_b_MHz": {"HSE06": 1.3, "DD-PBE0": 1.28, "r²SCAN": 1.73, "PBEsol": 1.66}, "principal_values_in_HSE06_MHz": [4.01, 0.21, -0.01], "axis_of_b_in_HSE06": "0.54 0.46 0.71", "quadrupole_coupling_eQVzz/h_MHz": {"HSE06": -1.6, "DD-PBE0": -1.61, "r²SCAN": -1.49, "PBEsol": -1.39}, "η_in_HSE06": 0.03}], "agreement_between_methods": {"about": "Each is against HSE06. The overlap is 1 − Σ|s − s′|/Σ(|s| + |s′|) over all atoms, and is 1 where their spins are the same. The counts and the mean are over the shells above that have a principal value of 5 MHz or more in HSE06, and the mean is of the changes' sizes, in the principal value whose axis lies nearest to that of HSE06's largest. DD-PBE0 has nearly HSE06's share of exact exchange in this host, so their agreement is little test.", "DD-PBE0": {"overlap_of_the_atoms'_spins": 1.0, "shells_with_the_same_sign_of_a": "7 of 7", "same_strongest_shell": true, "mean_change_in_the_largest_principal_value_percent": 0}, "r²SCAN": {"overlap_of_the_atoms'_spins": 0.9, "shells_with_the_same_sign_of_a": "7 of 7", "same_strongest_shell": true, "mean_change_in_the_largest_principal_value_percent": 10}, "PBEsol": {"overlap_of_the_atoms'_spins": 0.77, "shells_with_the_same_sign_of_a": "7 of 7", "same_strongest_shell": true, "mean_change_in_the_largest_principal_value_percent": 29}}, "host_crystal": {"space_group": "P6_3/m", "primitive_cell_Å": ["0.0000 0.0000 -2.9061", "3.8027 -6.5865 0.0000", "-7.6055 0.0000 0.0000"], "supercell_matrix": [[0, 2, 1], [0, 1, -1], [-4, -1, 0]], "nearest_image_Å": 13.2}, "run_times": ["a rough start in PBEsol or PBEsol+U, an HSE06 relaxation, and the couplings in HSE06 and then in the three other methods, in VASP (168 atoms): 4,225 s on 16 vCPUs (AMD EPYC).", "a rough start in PBEsol or PBEsol+U and an HSE06 relaxation of the other state, in VASP (168 atoms): 2,713 s on 16 vCPUs (Intel Xeon)."]}